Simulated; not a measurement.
{"formula": "YNiRh2Ga4", "space_group": "R-3m", "property": "Bader charges", "method": {"name": "r²SCAN, with Bader's analysis of the density", "program": "our DFT code", "known_error": "In our tests on over 100 crystals, our DFT code's and VASP's mean charges of an element differed by 0.01 e in the median, and by about 0.3 e at most, in perchlorates, where our DFT code's match a calculation with all the electrons."}, "notes": ["Sites are numbered by element in the order of the structure's list, and are given only where an element's atoms differ by 0.05 e or more.", "A Bader charge is not an oxidation state: in a salt it's usually smaller, and in an alloy it also counts how the atoms share the space.", "Our own script averages the atoms' charges, and gives any maximum of the density on a bond between two like atoms of a non-metal or metalloid to those atoms.", "Electrons between the atoms, as in an electride, count as an atom's unless the density has a maximum there."], "values": {"mean_charges_e": {"Y": 1.67, "Ni": -0.18, "Rh": -1.0, "Ga": 0.13}, "charges_of_unlike_sites_e": {"Ga1": 0.49, "Ga2": -0.23}, "mean_basin_volumes_Å3": {"Y": 16.5, "Ni": 11.8, "Rh": 19.5, "Ga": 15.1}}, "structure": {"cell": {"a": 4.157, "c": 25.593}, "sites": [["Y", "3a", 0, 0, 0], ["Ni", "3b", 0, 0, 0.5], ["Rh", "6c", 0, 0, 0.2317], ["Ga", "6c", 0, 0, 0.1325], ["Ga", "6c", 0, 0, 0.4017]], "relaxed_in": "r²SCAN", "starting_structure": "a calculated one from the Alexandria database"}, "ground_state": {"method": "r²SCAN", "program": "our DFT code", "energy_above_hull_meV_per_atom": 82, "magnetic_order": "none"}, "run_times": {"this_property": ["Our DFT code, r²SCAN single point with Bader charges (8 atoms, 722 k-points): 31 s on 4 vCPUs (Intel Xeon)."]}}